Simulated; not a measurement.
{"property": "capture of carriers at a defect's level", "host": "wurtzite AlN", "formula": "AlN", "space_group": "P6_3mc", "defect": "Ti on a site of Al next to Zr on a site of Al", "symbol": "Ti_Al–Zr_Al", "level": "(-1/-2)", "series": ["Capture at the levels of Ti_Al–Zr_Al in wurtzite AlN", "Capture at the (-1/-2) level of Ti_Al in wurtzite AlN, alone and with a neighbouring defect", "Capture at the (-1/-2) level of Zr_Al in wurtzite AlN, alone and with a neighbouring defect"], "method": "Every value is calculated by DFT, and not measured, in our plane-wave PAW DFT code. Each is under its method's name: the screened hybrid HSE06; DD-r²SCAN, which is r²SCAN with a share of 1/ε∞ = 0.236 of unscreened exact exchange; the middle-range hybrid HISS; or plain r²SCAN, whose gap is too narrow. The cell has 160 sites, on r²SCAN's lattice, with one mean-value k-point and smooth cutoffs centred on 480 eV (HSE06 and HISS) and 510 eV (DD-r²SCAN and r²SCAN). Each charge's start came from a search of many sites, shapes and spins in r²SCAN and HSE06, on an earlier build. HSE06 relaxed those starts. To find two states that a downhill path joins, one charge's structure is then given the other charge and relaxed. Each method relaxed both states at those spins, and followed each along the line through the minima, with closed shells kept unpolarised. Lower electronic states were searched for at both minima's structures, and not at the other points. The points take a looser SCF tolerance than the default, which moved a test's energy by under 0.2 meV. Where the carrier leaves its orbital on the defect, the difference of the two curves is extended as a straight line. Levels have Kumagai and Oba's correction (Phys. Rev. B 89, 195205), and count from that method's own band edges. The ions beyond the cell are added, as a second vibration that a point charge displaces, to the relaxation energies, Huang–Rhys factors, light, barriers and cross-sections. Cross-sections follow Alkauskas, Yan and Van de Walle (Phys. Rev. B 90, 075202), on each method's anharmonic curves. All take HSE06's electron–phonon coupling with the bands within 26 meV of the edge, uncorrected for the cell's charge, and a point charge's Sommerfeld factor at HSE06's harmonic mean mass. That analysis is by our own code. There is no spin–orbit coupling, dispersion term, vibrational entropy or narrowing of the gap by vibrations.", "lab_check": {"result": "This kind missed most of the marks that were set before it was compared with measurements. Only its levels passed. The figures are HSE06's, mostly for Si, Ge and GaN, and no gate oxide or silicon nitride was checked.", "levels": "Passed in HSE06 and DD-r²SCAN, and missed in the other two. 55 of 57 were found, and missed by 0.13 eV on average (10% of the gap), and by up to 0.67. DD-r²SCAN's missed by 0.13, HISS's by 0.18 and r²SCAN's by 0.28. Differences within a host missed by 0.14 eV, which is 90% of their mean size, though those over 0.2 eV had the right sign in 93% of pairs. The only three in oxides (Ga₂O₃ and ZnO) were all about 0.4 eV too shallow (34 to 71% of their depth). HSE06's gaps of GaN and AlN are 8% too narrow, and the other hybrids' 5 to 16% too wide. Oxides' gaps may be further off.", "relaxation_energies": "Missed. 20 were too large by 0.17 eV on average (53% of the measured mean), as an offset and not a factor, and the other hybrids' were larger still. In GaN about 0.07 eV of that comes from how the measured ones are defined. Changes within a host were good to 28%, and those over 0.1 eV had the right sign in 96% of pairs. Ten phonon energies were 37% too low, largely as they leave out the ions beyond the cell.", "light": "Missed. All 16 energies were too low, by 0.45 eV on average (17%; DD-r²SCAN's missed by 12% and HISS's by 11%) and by up to 1.3 in ZnO, though changes over 0.2 eV within a host all had the right sign. Ten widths in GaN were within 11% on average, but their order was unreliable.", "cross_sections": "Missed badly. 30 of 44 got a value. The 16 that release under three times their relaxation energy were off by a median factor of 10, and by up to 10⁵. The other 14 were off by a median factor of about 6,000, and by up to 10¹⁰ or more, nearly all too low, as were all 7 at attractive centres.", "barriers": "Missed. The cross-sections' own had a value for only 11, which missed by 0.02 eV on average, or as much as their size. Of the 16 classical barriers on the curves, 8 were under 0.1 eV, and the rest were 0.12 to 2.3 eV. So a high barrier or a small cross-section here doesn't show that the real capture is slow."}, "known_error": "A random sample, of 69 levels of 25 defects, was repeated in HSE06 in a cell about twice as large, at one k-point. In gaps over 2 eV the levels moved by 0.3% of the gap on average, the relaxation energies by 1.5% of their mean and the barriers by 5% of theirs. In narrower gaps those were 1.3%, 7% and 27%, the last mostly in a few cases. Cross-sections typically moved under twofold, but at worst by over 10⁵ (in Ge). By the later, fuller set of those repeats, about one in nine distances between the minima, and one in seven Huang–Rhys factors, moved by 10% or more. Searching 26 crossings in all coordinates changed their barriers by about 20% of their mean, and lowered 5 by over 0.1 eV. In a small cell, VASP's HSE06 repeated 172 sums of the two relaxation energies to 0.3% of their mean in the wider gaps, and to 0.5% in the narrower. In one more it ended in another electronic state, and was 55% higher. A barrier that rests on an extended curve is rough. Searching 61 defects again, with three times the random moves, found a lower state at 7 of their 183 stable charges (4%).", "definitions": "Q is the mass-weighted distance along the straight line from the higher charge's minimum (x = 0) to the lower's (x = 1). A charge's relaxation energy is its energy at the other's structure above its own minimum. Its phonon energy is from the cell's curvature along Q about that minimum, and its Huang–Rhys factor counts the phonons in its relaxation. A barrier on the curves is the least classical energy at which the two states meet, with the carrier at its band's edge. Tunnelling or a crossing off the line can make a real activation energy far lower, and a repulsive centre's field adds to it. Marcus's is (released − λ)²/4λ, for the mean relaxation energy λ, where the two are within twofold. A capture is inverted if it releases more than the final charge's relaxation energy. Light's energies are vertical ones, between the level and that band's edge. They're given where they lie in the gap and both charges keep the carrier on the defect, and don't show that it glows. A width is at half height, for a Gaussian. It takes one vibration along the line for all those in the cell, and so is narrower than they would give wherever soft and stiff ones both take part. A cross-section is for direct capture by many phonons alone, into one final structure, and is the coefficient over √(3kT/m), with the density-of-states mass. It leaves out capture through excited or hydrogen-like states, other vibrations, Auger capture and light, so a real one can be far larger. The carrier is taken to be in its band, though many oxides trap holes by themselves. A host's atom between the sites, with an empty site beside it, has sometimes just swung aside by about 1 Å, with its bonds whole. A small v is a vacancy.", "notes_with_values_in_HSE06_unless_they_name_another_method": ["Some of these results are doubtful; see the notes after them."], "band_gap_eV": {"HSE06": 5.59, "DD-r²SCAN": 6.65, "HISS": 6.62, "r²SCAN": 4.91}, "level_above_valence_band_eV": {"HSE06": 5.49, "DD-r²SCAN": 6.15, "HISS": 6.19, "r²SCAN": 4.93}, "distance_between_the_minima_u½Å": {"HSE06": 1.05, "DD-r²SCAN": 1.15, "HISS": 1.24, "r²SCAN": 1.05}, "longest_move_of_an_atom_Å": {"HSE06": 0.07, "DD-r²SCAN": 0.09, "HISS": 0.1, "r²SCAN": 0.07}, "part_of_each_relaxation_energy_from_ions_beyond_the_cell_eV": 0.2, "states": [{"charge": -1, "net_spin_μB": 1, "structure_in_HSE06": "One Zr lies 0.49 Å from a 4-fold site of Al, with 5 N at 2.09 to 2.59 Å and 1 Ti at 2.66 Å. One Ti lies on a 4-fold site of Al, with 4 N at 2.01 to 2.09 Å. Those two atoms are 2.66 Å apart.", "relaxation_energy_eV": {"HSE06": 0.57, "DD-r²SCAN": 0.6, "HISS": 0.64, "r²SCAN": 0.55}, "phonon_energy_meV": {"HSE06": 53, "DD-r²SCAN": 50, "HISS": 49, "r²SCAN": 51}, "Huang_Rhys_factor": {"HSE06": 8.8, "DD-r²SCAN": 9.8, "HISS": 11.0, "r²SCAN": 8.6}}, {"charge": -2, "net_spin_μB": 0, "structure_in_HSE06": "One Zr lies 0.55 Å from a 4-fold site of Al, with 5 N at 2.07 to 2.60 Å and 1 Ti at 2.58 Å. One Ti lies on a 4-fold site of Al, with 4 N at 2.04 to 2.10 Å and 1 Zr at 2.58 Å. Those two atoms are 2.58 Å apart.", "relaxation_energy_eV": {"HSE06": 0.54, "DD-r²SCAN": 0.58, "HISS": 0.62, "r²SCAN": 0.52}, "phonon_energy_meV": {"HSE06": 51, "DD-r²SCAN": 49, "HISS": 48, "r²SCAN": 49}, "Huang_Rhys_factor": {"HSE06": 8.4, "DD-r²SCAN": 9.5, "HISS": 10.0, "r²SCAN": 8.2}}], "electron_capture": {"reaction": "Ti_Al–Zr_Al(-1) + e⁻ → Ti_Al–Zr_Al(-2)", "centre": "repulsive", "energy_released_eV": {"HSE06": 0.1, "DD-r²SCAN": 0.49, "HISS": 0.43, "r²SCAN": -0.03}, "barrier_on_the_curves_eV": {"HSE06": 0.09, "DD-r²SCAN": 0.0, "HISS": 0.01}, "Marcus's_barrier_eV": {"HSE06": 0.09, "DD-r²SCAN": 0.0, "HISS": 0.02, "r²SCAN": 0.15}, "absorbed_light_that_frees_the_carrier_eV": {"HSE06": 0.67, "DD-r²SCAN": 1.1, "HISS": 1.06, "r²SCAN": 0.52}, "doubts_on_the_cross_section": "With the coupling at Ti_Al–Zr_Al(-1) instead, HSE06 gives 2.7e-21 cm².", "direct_multiphonon_cross_section_at_300_K_cm²": {"HSE06": 2.2e-22, "DD-r²SCAN": 6e-21, "HISS": 4.6e-21, "r²SCAN": 1.9e-23}, "its_range_among_the_hybrids_in_decades": 1.4, "in_HSE06": {"coupling_eV_per_u½Å": 0.0007, "coupling_taken_at": "Ti_Al–Zr_Al(-2)", "Sommerfeld_factor_at_300_K": 0.0077, "coefficient_at_300_K_cm³_per_s": 4.6e-15, "cross_section_cm²": {"150 K": 3.4e-23, "450 K": 6e-22}, "its_activation_energy_near_300_K_eV": 0.07}}, "hole_capture": {"reaction": "Ti_Al–Zr_Al(-2) + h⁺ → Ti_Al–Zr_Al(-1)", "centre": "attractive", "energy_released_eV": {"HSE06": 5.49, "DD-r²SCAN": 6.15, "HISS": 6.19, "r²SCAN": 4.93}, "barrier_rests_on_an_extended_curve_in": "HSE06, DD-r²SCAN, HISS and r²SCAN", "barrier_on_the_curves_eV": {"HSE06": "over 2.5", "DD-r²SCAN": "over 2.5", "HISS": "over 2.5", "r²SCAN": "over 2.5"}, "Marcus's_barrier_eV": {"HSE06": "over 2.5", "DD-r²SCAN": "over 2.5", "HISS": "over 2.5", "r²SCAN": "over 2.5"}, "emitted_light_eV": {"HSE06": 4.92, "DD-r²SCAN": 5.55, "HISS": 5.55, "r²SCAN": 4.38}, "its_width_at_0_K_eV": {"HSE06": 0.49, "DD-r²SCAN": 0.49, "HISS": 0.5, "r²SCAN": 0.48}, "doubts_on_the_cross_section": "In HSE06 the capture releases over three times its relaxation energy, where one vibration gives far too little, and other routes usually take over. The coupling along the line is very weak, as it is where symmetry forbids it, so other vibrations, or a band just past the edge, may carry the capture. An attractive centre often captures much faster through its hydrogen-like states.", "direct_multiphonon_cross_section_at_300_K_cm²": {"HSE06": "under 1e-24", "DD-r²SCAN": "under 1e-24", "HISS": "under 1e-24", "r²SCAN": "under 1e-24"}, "in_HSE06": {"coupling_eV_per_u½Å": 0.0012, "coupling_taken_at": "Ti_Al–Zr_Al(-1)", "Sommerfeld_factor_at_300_K": 32.0}}, "agreement_between_methods": {"the_level_lies": {"in the gap's upper half": "HSE06, DD-r²SCAN and HISS", "outside the gap": "r²SCAN"}, "the_lower_barrier_on_the_curves_is": {"the electron's": "HSE06, DD-r²SCAN, HISS and r²SCAN"}, "the_electron's_capture_is": {"not inverted": "HSE06, DD-r²SCAN, HISS and r²SCAN"}, "the_hole's_capture_is": {"inverted": "HSE06, DD-r²SCAN, HISS and r²SCAN"}, "range_of_λ_among_the_hybrids_as_percent_of_its_mean": 12}, "atoms_in_HSE06": {"orbital_that_takes_the_carrier": "By Löwdin's projections at x = 0.5 and one k-point, which can make like atoms differ, it has 37% on Zr1 (mostly d) and 28% on Ti1 (mostly d), and 2% on the half of the atoms that is furthest from the defect.", "bonds_and_near_distances_that_change_most_Å_from_-1_to_-2": ["N7–Zr1 2.375 → 2.468", "Zr1–Ti1 2.664 → 2.584", "N5–Zr1 2.107 → 2.152", "N6–Zr1 2.107 → 2.152", "N3–Ti1 2.049 → 2.092", "Al2–N4 1.891 → 1.853"], "columns": "atom | place at x = 0, in Å from the defect's middle | move to x = 1, in Å | moments at x = 0 and 1, in μB | Bader charges likewise", "nearest_atoms": ["Zr1 | 0.00 -0.86 1.02 | 0.00 0.04 -0.06 | 0.44 0.00 | 1.79 1.51", "Ti1 | 0.00 0.86 -1.02 | 0.00 -0.04 -0.02 | 0.08 0.00 | 1.55 1.39", "N1 | -1.68 1.81 -1.61 | -0.01 0.01 -0.01 | 0.01 0.00 | -2.35 -2.39", "N2 | 1.68 1.80 -1.60 | 0.01 0.01 -0.01 | 0.01 0.00 | -2.35 -2.39", "N3 | 0.00 1.23 1.00 | 0.00 0.03 0.01 | 0.03 0.00 | -2.20 -2.22", "N4 | 0.00 -1.16 -1.55 | 0.00 -0.04 -0.06 | 0.04 0.00 | -2.41 -2.44", "N5 | -1.78 -1.97 0.83 | -0.01 -0.02 0.01 | 0.03 0.00 | -2.36 -2.40", "N6 | 1.78 -1.97 0.83 | 0.02 -0.02 0.01 | 0.03 0.00 | -2.36 -2.40", "N7 | 0.00 -0.93 3.39 | 0.00 0.00 0.03 | 0.01 0.00 | -2.39 -2.41", "Al1 | -1.64 -1.91 -1.04 | 0.01 0.04 0.02 | 0.05 0.00 | 2.48 2.47", "Al2 | 0.00 -0.99 -3.44 | 0.00 -0.01 -0.02 | 0.01 0.00 | 2.48 2.48"]}, "curves_in_HSE06": {"columns": "x | Q in u½Å | the cell's energy in eV above its own minimum, of Ti_Al–Zr_Al(-1) | of Ti_Al–Zr_Al(-2). Brackets mark a point that the curve leaves out, as one charge's electrons are changing their state there or before it, and a dash one that wasn't obtained.", "points": ["-2.69 | -2.82 | 2.587 | (4.034)", "-1.96 | -2.06 | 1.395 | 2.758", "-1.28 | -1.34 | 0.597 | 1.687", "-0.61 | -0.65 | 0.139 | 0.867", "0.00 | 0.00 | 0.000 | 0.338", "0.25 | 0.26 | 0.023 | 0.191", "0.50 | 0.52 | 0.093 | 0.086", "0.75 | 0.79 | 0.208 | 0.021", "1.00 | 1.05 | 0.371 | 0.000", "1.64 | 1.72 | 0.998 | 0.143", "2.31 | 2.42 | (1.745) | 0.604", "2.98 | 3.13 | – | 1.404", "3.69 | 3.87 | – | 2.604"]}, "host_crystal": {"primitive_cell_Å": ["3.1071 0.0000 0.0000", "-1.5536 2.6908 0.0000", "0.0000 0.0000 4.9789"], "supercell_matrix": [[-4, 0, 0], [1, -2, 2], [2, 5, 0]], "nearest_image_Å": 12.4, "means_over_directions_in_r²SCAN": {"optical_permittivity": 4.24, "static_permittivity": 8.23, "mean_longitudinal_optical_phonon_meV": 113}, "masses_of_one_band_and_valley_in_HSE06": {"electron": {"density_of_states": 0.3, "harmonic_mean": 0.3}, "hole": {"density_of_states": 1.6, "harmonic_mean": 0.64}}}, "notes_on_the_results": {"notes_with_values_in_HSE06_unless_they_name_another_method": ["In the search for starts Ti_Al–Zr_Al(-1) had another spin within 0.1 eV, so its spin is undecided.", "In HISS a second electron changes its orbital between the two states, so a real capture probably passes through an excited state.", "In r²SCAN the level lies outside the gap, so one of the two charges would give up its carrier to a band."]}, "run_times": ["HSE06 relaxation and search for lower electronic states in our DFT code, 3 runs (160 atoms): 37 to 67 s each on one H100.", "HSE06 in our DFT code: both charges' relaxations, the points of both curves, and the searches for lower electronic states (160 atoms): 247 s on one H100.", "HSE06 relaxation of the perfect supercell, and band edges in the primitive cell, in our DFT code (160 atoms): 16 s on one H200.", "HSE06 electron–phonon couplings with the band edges in our DFT code (160 atoms): 96 s on one H100.", "DD-r²SCAN in our DFT code: both charges' relaxations, the points of both curves, and the searches for lower electronic states (160 atoms): 339 s on one H100.", "DD-r²SCAN relaxation of the perfect supercell, and band edges in the primitive cell, in our DFT code (160 atoms): 17 s on one H200.", "HISS in our DFT code: both charges' relaxations, the points of both curves, and the searches for lower electronic states (160 atoms): 366 s on one H100.", "HISS relaxation of the perfect supercell, and band edges in the primitive cell, in our DFT code (160 atoms): 34 s on one H200.", "r²SCAN in our DFT code: both charges' relaxations, the points of both curves, and the searches for lower electronic states (160 atoms): 786 s on 32 vCPUs (Intel Xeon 6975P-C).", "r²SCAN relaxation of the perfect supercell, and band edges in the primitive cell, in our DFT code (160 atoms): 12 s on one H200."]}